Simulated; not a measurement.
{"title": "Ag dissolved in Re", "series": ["Ag in elemental metals, on the host's site", "Guests in Re, on the host's site"], "method": "Plane-wave PAW DFT in our DFT code, in a neutral periodic cell of the ideal crystal, of fixed size, at 0 K, with no zero-point energy or spin–orbit coupling. The learned potential PET-OMat-S 1.0 proposed starting structures, and gives none of the values. r²SCAN relaxed them with quicker settings: a 2×2×2 k-mesh, a smearing of 0.2 eV, coarser grids, larger cores for a host's late metals, and plane waves that fade out around 390 eV. r²SCAN's energies are single points at those structures, on a 6×6×5 mesh (interpolated from a coarser one) with that cutoff at 450 eV and a search for lower electronic and magnetic states, and are extrapolated from a smearing of 0.1 eV to none. PBEsol, RPBE and optB86b-vdW gave single points on the coarse mesh, with spin only where r²SCAN has moments and with those structures stretched to each one's own lattice, and take r²SCAN's correction for the mesh.", "definitions": "A solution energy is that of putting one guest atom in the crystal, and is positive where that costs energy. The guest comes from face-centred cubic Ag. A removed host atom joins the host. A relaxation volume is by how much the defect would swell the crystal at a fixed shape (which the bulk modulus also assumes), from the cell's pressure. The strain energy is roughly what that swelling would take off the solution energy, and hasn't been taken off. A route's highest saddle includes the making of any vacancy, and so is its activation energy in equilibrium, along its easiest direction. Routes and sites that aren't listed aren't compared, and may be lower.", "known_errors": "These solution energies haven't been checked against measurements. In metals, solutes' activation energies by vacancies were on average 6% off the measured ones, and their differences 74%. That misses our mark for the differences. In tests, a final mesh 1.6 times as dense moved 9 solution energies by 0.03 eV on average (0.9% of their size, and 0.06 eV at most). Cells of twice the size moved 15 solution energies by 0.05 eV on average (1.4% of their size, and 0.19 eV at most). VASP in our DFT code's place moved 9 solution energies by 0.01 eV on average (0.3% of their size, and 0.03 eV at most).", "host": {"name": "Re", "structure": "hexagonal close-packed", "space_group": "P6_3/mmc (194)", "r²SCAN lattice constants, Å": [2.759, 2.759, 4.46], "r²SCAN bulk modulus, GPa": 387, "supercell": "96 sites, at least 11.04 Å from their images"}, "sites": {"on the Re site": {"solution energy, eV": {"r²SCAN": 1.8, "PBEsol": 1.67, "RPBE": 1.85, "optB86b-vdW": 1.73}, "agreement": "r²SCAN, PBEsol, RPBE and optB86b-vdW put it from 1.67 to 1.85 eV, a spread of 10% of r²SCAN's value.", "in r²SCAN": {"guest's nearest atoms' distances, Å": {"Re": [2.76, 2.76, 2.76, 2.76, 2.76, 2.76, 2.77, 2.77, 2.77, 2.77, 2.77, 2.78]}, "guest's Bader charge, e": -0.33, "guest's Bader volume, Å³": 14.1, "guest's moment, μB": 0.0, "relaxation volume, Å³": 1.0, "those distances in the perfect crystal, Å": {"Re": [2.74, 2.74, 2.74, 2.74, 2.74, 2.74, 2.76, 2.76, 2.76, 2.76, 2.76, 2.76]}, "guest's distance from the site, Å": 0.0, "largest move of a host atom, Å": 0.09, "strain energy of the fixed cell, eV": 0.0, "atoms around the guest (x y z from it, Å)": "Re 0.01 1.60 -2.25; Re -1.38 -0.80 -2.25; Re -1.38 -0.80 2.25; Re 0.01 1.60 2.25; Re 1.39 -0.80 -2.25; Re 1.39 -0.80 2.25; Re -1.41 -2.39 0.00; Re 1.36 2.42 0.00; Re -1.36 2.42 0.00; Re -2.77 -0.03 0.00; Re 1.41 -2.39 0.00; Re 2.77 -0.03 0.00"}}}, "compared": {"each route's highest saddle over the guest on its lowest site, eV": {"by vacancies": {"r²SCAN": 4.84, "PBEsol": 5.1, "RPBE": 4.58, "optB86b-vdW": 4.89}}}, "run_times": ["r²SCAN relaxation of the perfect supercell, in our DFT code (96 atoms): 49 s on 16 vCPUs (AMD EPYC).", "r²SCAN single points at the full cutoff, on the fine mesh with a search for lower electronic states, and on the coarse mesh, in our DFT code, 2 runs (96 atoms): 520 to 2,221 s each on 16 vCPUs (AMD EPYC, Intel Xeon).", "single points in PBEsol, RPBE, optB86b-vdW, in our DFT code, 2 runs (96 atoms): 114 to 244 s each on 8 vCPUs (AMD EPYC).", "relaxations of a reference crystal or molecule in each functional, in our DFT code, 4 runs (1 to 2 atoms): 7 to 16 s each on 8 vCPUs (AMD EPYC, Intel Xeon).", "a search for single sites' forms with the learned potential PET-OMat-S 1.0, which only proposes structures (96 atoms): 30 s on 4 vCPUs (AMD EPYC).", "r²SCAN relaxations of one site, in our DFT code (96 atoms): 55 s on 8 vCPUs (AMD EPYC)."]}